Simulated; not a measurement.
{"material": "amorphous HfSiO₄", "nominal_atomic_percent": {"Hf": 16.67, "O": 66.67, "Si": 16.67}, "how_its_cells_were_made": "The learned potential PET-MAD-S 1.6 cooled 6 melts of about 102 atoms (starting temperature 4200 to 4400 K) at 92 to 98 K/ps, with its pressure corrected to DFT's, to 45% of their starting temperature, and then to 300 K in a few ps. VASP, in r²SCAN+rVV10 without spin, then relaxed each glass's atoms and volume at 0 K. Springs kept the hot anions from pairing. So fast a quench leaves more disorder than a real glass has, and the composition may really crystallise or unmix.", "cell": "Number 2 of 6. One cell's values scatter about the glass's.", "atoms_in_the_cell": {"Hf": 17, "O": 68, "Si": 17}, "structure": {"method": "A learned potential's quench, last relaxed in r²SCAN+rVV10 by our DFT code.", "cubic_cell_side_angstrom": 11.411, "positions_angstrom": {"Hf": [[9.7, 0.02, 0.54], [10.26, 3.06, 10.02], [6.71, 1.79, 8.79], [0.73, 6.86, 5.23], [2.08, 9.3, 8.43], [1.7, 6.24, 1.77], [2.14, 4.07, 10.15], [10.74, 9.72, 6.26], [7.37, 9.44, 7.13], [4.11, 7.95, 5.87], [10.9, 1.97, 4.19], [0.72, 9.32, 0.87], [0.73, 1.34, 7.44], [7.93, 8.46, 1.72], [4.28, 8.14, 2.27], [1.64, 0.47, 10.39], [4.78, 1.55, 0.32]], "O": [[5.49, 3.98, 2.22], [10.53, 6.19, 6.18], [3.59, 0.46, 10.67], [8.74, 5.97, 8.11], [6.88, 8.58, 8.8], [8.91, 1.99, 8.74], [7.26, 5.19, 3.77], [6.52, 4.54, 6.17], [1.63, 5.0, 0.33], [5.01, 7.41, 10.31], [3.07, 1.03, 1.85], [5.18, 5.99, 7.93], [0.08, 1.52, 9.38], [2.83, 3.6, 2.31], [4.96, 1.28, 7.98], [2.41, 6.91, 6.17], [0.03, 8.65, 4.82], [8.24, 0.59, 1.77], [9.31, 11.17, 10.06], [7.31, 6.46, 10.31], [3.13, 11.31, 4.23], [4.18, 3.61, 7.01], [1.53, 10.3, 2.39], [4.17, 10.1, 2.01], [5.75, 9.15, 6.22], [7.15, 0.08, 4.06], [3.14, 5.63, 9.48], [8.74, 10.25, 5.74], [8.9, 6.8, 1.55], [6.27, 3.66, 8.59], [6.38, 1.5, 10.62], [7.06, 8.9, 11.39], [0.45, 8.79, 7.61], [3.63, 8.01, 8.24], [0.87, 11.26, 5.83], [3.01, 9.87, 6.51], [8.6, 9.44, 3.28], [2.8, 1.28, 6.42], [11.38, 2.48, 6.02], [1.66, 2.34, 0.16], [1.0, 5.92, 3.56], [5.67, 1.02, 1.97], [7.69, 11.35, 8.01], [9.96, 2.35, 0.52], [9.27, 8.38, 7.16], [6.21, 7.86, 2.4], [0.32, 4.19, 9.46], [1.82, 11.27, 8.44], [8.01, 3.98, 1.5], [9.89, 6.59, 10.46], [3.53, 8.3, 4.02], [9.99, 9.54, 0.97], [9.88, 0.3, 4.05], [8.74, 4.27, 10.07], [0.05, 7.27, 1.02], [3.82, 5.95, 1.76], [7.22, 2.52, 3.47], [0.29, 11.39, 0.41], [2.48, 2.44, 8.62], [10.46, 4.81, 0.96], [2.39, 8.05, 1.3], [0.89, 1.93, 2.84], [9.94, 3.27, 3.11], [4.12, 3.55, 0.1], [10.39, 0.05, 7.54], [1.58, 9.66, 10.44], [5.33, 6.57, 5.09], [7.9, 6.77, 5.76]], "Si": [[6.73, 5.81, 5.17], [3.69, 2.15, 7.53], [9.19, 0.37, 8.58], [5.52, 4.48, 7.43], [7.0, 3.96, 2.77], [4.09, 4.36, 1.56], [4.22, 6.72, 9.05], [10.14, 6.39, 0.64], [8.65, 5.82, 9.7], [2.97, 10.96, 2.64], [2.01, 2.29, 1.77], [9.17, 6.78, 6.8], [9.57, 3.58, 1.57], [2.52, 11.18, 5.69], [8.58, 10.73, 4.2], [6.58, 7.9, 10.22], [7.04, 1.06, 2.77]]}}, "density": {"method": "The volume that VASP's r²SCAN+rVV10 gave after the learned potential's quench.", "known_error": "It was 4% from the measured density (root mean square) in 45 oxide glasses and dense films.", "g_per_cm3": 5.14}, "thermal_conductivity": {"method": "Calculated by the harmonic theory of Allen and Feldman, in r²SCAN+rVV10 without spin, by our plane-wave PAW DFT code. That relaxed the cell's atoms again at its volume, to 0.003 eV/Å, and found its force constants by perturbation theory, at 500 eV and Γ. They were interpolated to 4×4×4 wavevectors, with the long-ranged forces of the Born charges. A mode's diffusivity sums its couplings to the others by the heat flux, and we gave that sum's delta function a Gaussian's standard deviation of 1.3 meV, which is four spacings of the lower half of the modes. The modes have Bose–Einstein statistics, and the structure is frozen at every temperature. Anharmonicity, the long free paths of sound waves, any electrons' heat and a film's interfaces are left out.", "known_error": "It usually reads low, and it failed its check on films. For about 55 bulk oxide glasses at room temperature, it gave a median 0.8 of the measured value, and 0.65 to 1.1 for eight in ten. About a quarter of those were measured as diffusivities, which we multiplied by our own heat capacities. For 19 oxide and nitride films the median was 0.8 too, but that range was 0.5 to 1.6, and it predicted the changes between one laboratory's films no better than assuming none. In–Zn and In–Ga–Zn oxides read 0.45 to 0.75, and no oxide of Hf or Zr could be checked. Other temperatures are nearly unchecked, and the cold values can be much lower still, as Si₃N₄'s was at 100 K.", "at_300_k_w_per_m_k": 0.571, "along_x_y_and_z_at_300_k_w_per_m_k": [0.623, 0.551, 0.539], "by_temperature_w_per_m_k": {"100 K": 0.319, "150 K": 0.414, "200 K": 0.482, "250 K": 0.532, "300 K": 0.571, "400 K": 0.624, "500 K": 0.658, "600 K": 0.68}}, "dielectric_response": {"method": "Perturbation theory in r²SCAN+rVV10 by our DFT code, on a shifted 2×2×2 mesh, with the ions' part from the harmonic modes at Γ. One soft mode can dominate that part in a cell.", "known_error": "These weren't themselves checked against measurements. In 356 oxide cells both constants were a median 2% above those of a method in VASP, whose static constant erred by about 25% against measured oxides. That one was 1.6 to 1.8 times too high for five of nine films with much La or Zr, and only 0.4 to 0.6 of the four highest measured constants, those of Nb₂O₅, SrTa₂O₆, LaLuO₃ and a bismuth borate.", "electronic_dielectric_constant": 2.92, "static_dielectric_constant": 9.72, "mean_born_charges_e": {"Hf": 4.45, "O": -1.98, "Si": 3.46}}, "run_times": ["r²SCAN+rVV10 relaxation, perturbation theory with a field and Allen–Feldman sums in our DFT code (102 atoms): 747 s on 16 vCPUs (AMD EPYC)."]}